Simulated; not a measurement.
{"formula": "SrCaMg2F8", "space_group": "I-4", "property": "point defect", "of": {"defect": "Ca on Sr's site"}, "method": {"name": "r²SCAN supercell at one k-point, searched from several starting structures in PBEsol, corrected for its size, and set against HSE06's band edges", "program": "VASP 6.6.1, with our DFT code for the band edges and the permittivity, and pydefect 0.10.1 for the correction"}, "notes": ["Charges from +2 to −2 were calculated, in a supercell of 60 atoms whose images lie 10.1 Å apart. There, at one mean-value k-point, away from Γ, VASP relaxed 15 defect structures with PBEsol, and then, with r²SCAN, the best at each charge that the defect held. A relaxation stops, often at its first step in the second functional, once it is predicted to gain under 4 meV more in the first or 8 meV in the second, and that gain is counted. One that runs out of steps may have up to 50 meV left. The size correction (after Kumagai and Oba) uses a static permittivity of 10.6 to 13.9 by axis.", "An electron that might trap itself beside it wasn't sought. Only the nearest neighbours are listed, so longer bonds may be left out.", "The remaining notes are on the crystal's structure and ground state.", "The gap of a halide in r²SCAN is typically 25 to 35% too narrow, by our tests."], "caution": "Some of these results are doubtful; see the notes after them.", "structure": {"cell": {"a": 5.33, "c": 11.206}, "sites": [["Sr", "2a", 0, 0, 0], ["Ca", "2c", 0, 0.5, 0.25], ["Mg", "2b", 0, 0, 0.5], ["Mg", "2d", 0, 0.5, 0.75], ["F", "8g", 0.165, 0.252, 0.4089], ["F", "8g", 0.1827, 0.749, 0.8346]], "relaxed_in": "r²SCAN", "starting_structure": "a calculated one from the Alexandria database"}, "values": {"stable_charges": null, "transition_levels": null, "formation_energy_with_fermi_level_at_valence_band_top_eV": null, "formation_energy_with_fermi_level_in_mid_gap_eV": null}, "ground_state": {"method": "r²SCAN", "program": "our DFT code", "energy_above_hull_meV_per_atom": 67, "magnetic_order": "none"}, "notes_on_the_results": {"notes": ["The band edges are HSE06's, by our DFT code, 9.2 eV apart. Aligned by the mean electrostatic potential, HSE06's valence-band top lies 1.07 eV below r²SCAN's, and its conduction-band bottom 0.33 eV above r²SCAN's, whose gap is 7.75 eV with the supercell's settings. Unless it is said below, a deep level stays put while those edges move, so its depth changes by that edge's shift.", "The defect's levels aren't settled, since at a charge of +2 the whole cell rearranged. Started from the same rearrangement, the perfect supercell gains nothing that matters in PBEsol, so the rearrangement is the defect's own, and reaches too far for this cell.", "The study goes on without counting those runs of the defect, so none of the numbers below is settled. That leaves no calculated state at a charge of +2, though one there may be stable. It may lie far lower, so any formation energy below may be far too high, and any charge beyond those that were calculated is a guess. The states that are counted give no level in the gap.", "At a charge of 0, it has 8 F at 2.34 to 2.40 Å, where Sr had 8 F at 2.44 to 2.49 Å.", "Formation energy, not settled: −0.05 eV with the Fermi level in mid-gap (−0.05 eV at the valence-band top and −0.05 eV at the conduction-band bottom), under the conditions of growth that favour the defect most, with chemical potentials, counted from the elements at 0 K, of −1.23 eV for Ca and −1.22 eV for Sr, in equilibrium with solid CaF₂ from the Materials Project and solid SrF₂ from the Materials Project. Where the energy is below zero, the defect would form until it had moved the Fermi level. These energies put the crystal 67 meV per atom above its competing phases of other formulas, so it is taken as level with them, which narrows the chemical potentials' range or fixes them.", "At a charge of +2 at least one starting structure didn't settle, or rearranged the whole cell, and is left out. Not every starting structure settled in the search for a distortion that traps a hole at a charge of 0, so a lower state at a charge of +1 may have been missed.", "These further numbers aren't settled. A state at a charge of +2 isn't counted, since the whole cell rearranged. If it is counted, then by r²SCAN's own states, at +2 and 0, (+2/0) lies 0.76 eV above the valence-band top."], "on_the_method": {"known_error": "This sort of defect wasn't checked systematically, but donors' levels deeper than 0.1 eV were 0.4 eV from measured ones on average, and anion vacancies' 0.6 eV; formation energies were 0.5 eV off for Schottky and Frenkel pairs, nearly all in halides, and a like calculation of neutral oxygen vacancies was 0.8 eV off."}}, "run_times": {"this_property": ["Our DFT code, r²SCAN single point (12 atoms, 75 k-points): 9 s on 4 vCPUs (Intel Xeon).", "Our DFT code, HSE06 single point with band energies (12 atoms, 32 k-points, bands at 1 k-point): 19 s on 16 vCPUs (AMD EPYC).", "Our DFT code, r²SCAN single point with band energies (12 atoms, 128 k-points, bands at 4 k-points): 15 s on 4 vCPUs (Intel Xeon).", "Our DFT code, r²SCAN DFPT Γ-point phonons, permittivity and Born charges with their ground state (12 atoms, 75 k-points, further k-points of its own for the field's response): 37 s on 16 vCPUs (Intel Xeon).", "pydefect, finite-size charge corrections, 16 runs: 1 to 4 s each on 4 vCPUs (AMD EPYC), summing to 36 s.", "Its runs, timed or not, include those on the perfect crystal, and any on an element, but not those behind its hull of competing phases."]}}